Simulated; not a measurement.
{"subject": "Diffusion of Sn in place of Rh, with one Rh vacancy, along the Σ3 (111)[1-10] symmetric tilt boundary of RhAl (CsCl type)", "series": ["Vacancies, alone or with a guest, diffusing along the Σ3 (111)[1-10] symmetric tilt boundary of RhAl (CsCl type), in which the moving element changes", "Diffusion of Sn in place of Rh, with one Rh vacancy, along grain boundaries of RhAl (CsCl type), in which the boundary changes"], "method": "Plane-wave PAW r²SCAN, at a cutoff of 450 eV, with no spin–orbit coupling, zero-point energy, tunnelling or entropy. The periodic cell has 112 sites and one defect, 8.4 Å from its images. Its size is fixed, as are the atoms at its second boundary, 12.4 Å away. The perfect crystal's cell has 128 sites, and meshes that are about as dense. A learned potential proposed the defect's forms and the hops between them, some of several atoms at once, within about 4.5 Å of the boundary. An optimiser of ours then relaxed on r²SCAN's forces the forms that might be lowest, and the forms and saddles of the lowest routes, aiming at 0.03 eV/Å, on 6 k-points and with a Gaussian smearing of 0.25 eV. Those runs had no spin. Hops in which atoms pass from site to site in a ring round the cell, or that take an antisite about half its width from the rest of the defect, were left out. Each relaxed hop was traced from end to end, in steps that move no atom by more than about 1 Å, so a short one may have no points but its ends and its top. No frequencies were calculated. Each energy is a single point on 39 k-points, with a search for lower electronic states, extrapolated from a smearing of 0.15 eV. There the program solves a few k-points and interpolates to the rest, and the search's trials take a coarser mesh. The other methods are such single points on r²SCAN's deciding structures, on 39 k-points, scaled to their own volume of RhAl: PBEsol (360 eV, lengths × 0.9977) and RPBE (360 eV, lengths × 1.0142). Lengths, charges and moments are r²SCAN's. A route is a chain of hops that carries Sn on without end, at least partly along the named direction, and its migration barrier is its highest point over that defect's lowest form. A guest and its vacancy or extra atom travel together, within about half the cell's width, so routes on which they part are left out. Of the host's atoms only Rh was sent from site to site, so forms and routes with antisites weren't sought, though any that turned up count. They could raise or lower the barrier. Each migration barrier counts from the lowest state in its own cell, so where the boundary binds the mover it can have a higher one than the crystal and still carry more.", "known_errors": "In random cases without a gap, a second search, twice as hard and on another potential, changed the easiest direction's value by 0.03 eV on average (2% of the mean value), and by over 0.1 eV in 4 of 32, and the other direction's by 0.02 eV on average (1% of the mean value), and by over 0.1 eV in 3 of 32. In tests, mostly of metals' grain boundaries, a new search in a cell of about twice the area changed the easiest direction's value by 0.15 eV on average (8% of the mean value), and by over 0.1 eV in 7 of 12, and the other direction's by 0.13 eV on average (6% of the mean value), and by over 0.1 eV in 3 of 11. One ordered boundary or interface at 0 K isn't a real one, which is more disordered and has many routes. ", "lab_check": "Too few measurements could be compared to pass or fail our migration barriers in conducting compounds. The mean error of r²SCAN was 1.56 eV for 3 loosely measured activation energies of guests in films of TiN (205% of their size, with all of ours too high). Such measurements disagree widely, and a film may have open gaps between its grains.", "clean_boundary": {"method": "r²SCAN", "crystal": "CsCl type", "sigma": 3, "disorientation_deg": 60.0, "energy_J_m2": 1.667, "excess_volume_A": 0.4, "work_of_separation_J_m2": 3.26, "roomiest_hole_radius_A": 2.08, "roomiest_hole_radius_in_the_bulk_A": 1.67, "repeat_in_coincidence_cells": 1, "found_by": "A search of 989 trials on interatomic potentials, ranked by the learned PET-MAD, varied the grains' slide, the boundary's number of atoms and its repeat, at the crystal's composition. r²SCAN relaxed the lowest candidates, and this is the lowest of those that ended soundly, or the simplest that ties with it."}, "doubts": ["Some of these results are doubtful; see the notes after them."], "at_the_boundary": [{"defect": "Sn in place of Rh, with one Rh vacancy", "searched": {"PET-MAD": {"starts": 47, "forms": 48, "paths": 160}, "r²SCAN": {"forms": 6, "paths": 3, "further_tops_looked_at": 1}}, "forms": [{"form": "A", "Sn": {"height_A": 0.0, "neighbours_A": {"Rh": [2.57, 2.57, 2.57], "Al": [2.82, 2.82, 2.82, 2.82, 2.82, 2.82]}, "next_atom_beyond_those_A": 3.6, "Voronoi_volume_A3": 17.7, "from_the_nearest_Rh_site_A": 1.93}, "emptiest_Rh_site_before_it_was_emptied": {"height_A": 1.93, "neighbours_A": {"Al": [2.53, 2.53, 2.53, 2.55, 2.55, 2.55, 2.55], "Rh": [2.99, 2.99, 2.99, 3.11, 3.11, 3.11]}, "next_atom_beyond_those_A": 3.87, "Voronoi_volume_A3": 14.4}, "nearest_atom_to_that_site_now_A": 1.94, "Sn_to_that_A": 1.94, "over_the_lowest_form_eV": {"r²SCAN": 0.0}}, {"form": "B", "Sn": {"height_A": 1.26, "neighbours_A": {"Rh": [2.56, 2.65, 2.7, 2.8], "Al": [2.59, 2.77, 2.77, 2.9]}, "next_atom_beyond_those_A": 3.27, "Voronoi_volume_A3": 17.7, "from_the_nearest_Rh_site_A": 1.99}, "antisites": ["Sn on Al, 2.5 Å from the empty site"], "atoms_between_sites": ["Al"], "element_of_the_empty_site": "Rh", "emptiest_Rh_site_before_it_was_emptied": {"height_A": 1.93, "neighbours_A": {"Al": [2.53, 2.53, 2.53, 2.55, 2.55, 2.55, 2.55], "Rh": [2.99, 2.99, 2.99, 3.11, 3.11, 3.11]}, "next_atom_beyond_those_A": 3.87, "Voronoi_volume_A3": 14.4}, "nearest_atom_to_that_site_now_A": 1.5, "Sn_to_that_A": 2.87, "host_atoms_well_off_their_sites": 1, "over_the_lowest_form_eV": {"r²SCAN": 0.14}}, {"form": "C", "Sn": {"height_A": 0.77, "neighbours_A": {"Rh": [2.65, 2.69, 2.7, 2.72], "Al": [2.8, 2.85, 2.86, 2.88, 3.06, 3.07, 3.2, 3.21, 3.25]}, "next_atom_beyond_those_A": 3.64, "Voronoi_volume_A3": 16.9, "from_the_nearest_Rh_site_A": 1.17}, "emptiest_Rh_site_before_it_was_emptied": {"height_A": 1.93, "neighbours_A": {"Al": [2.53, 2.53, 2.53, 2.55, 2.55, 2.55, 2.55], "Rh": [2.99, 2.99, 2.99, 3.11, 3.11, 3.11]}, "next_atom_beyond_those_A": 3.87, "Voronoi_volume_A3": 14.4}, "nearest_atom_to_that_site_now_A": 1.89, "Sn_to_that_A": 4.36, "over_the_lowest_form_eV": {"r²SCAN": 0.35}}, {"form": "D", "Sn": {"height_A": 1.25, "neighbours_A": {"Al": [2.56, 2.74, 2.86, 2.99, 3.02], "Rh": [2.56, 2.7, 2.95, 2.96, 2.99]}, "next_atom_beyond_those_A": 3.84, "Voronoi_volume_A3": 19.6, "from_the_nearest_Rh_site_A": 2.4}, "antisites": ["Sn on Al, 2.5 Å from the empty site"], "atoms_between_sites": ["Al"], "element_of_the_empty_site": "Rh", "emptiest_Rh_site_before_it_was_emptied": {"height_A": 1.93, "neighbours_A": {"Al": [2.53, 2.53, 2.53, 2.55, 2.55, 2.55, 2.55], "Rh": [2.99, 2.99, 2.99, 3.11, 3.11, 3.11]}, "next_atom_beyond_those_A": 3.87, "Voronoi_volume_A3": 14.4}, "nearest_atom_to_that_site_now_A": 2.34, "Sn_to_that_A": 2.43, "host_atoms_well_off_their_sites": 1, "over_the_lowest_form_eV": {"r²SCAN": 1.14}}, {"form": "E", "Sn": {"height_A": 1.24, "neighbours_A": {"Rh": [2.57, 2.66, 2.66, 2.85, 2.85], "Al": [2.58, 2.76, 2.76]}, "next_atom_beyond_those_A": 3.29, "Voronoi_volume_A3": 17.1, "from_the_nearest_Rh_site_A": 1.93}, "antisites": ["Al on Rh, 5.2 Å from the empty site", "Sn on Al, 2.5 Å from the empty site"], "element_of_the_empty_site": "Rh", "emptiest_Rh_site_before_it_was_emptied": {"height_A": 0.0, "neighbours_A": {"Al": [2.71, 2.71, 2.72, 2.72, 2.72, 2.72, 2.72, 2.72], "Rh": [3.11, 3.11, 3.11, 3.11, 3.11, 3.11]}, "next_atom_beyond_those_A": 4.21, "Voronoi_volume_A3": 16.2}, "nearest_atom_to_that_site_now_A": 0.16, "Sn_to_that_A": 3.31, "host_atoms_well_off_their_sites": 1, "over_the_lowest_form_eV": {"r²SCAN": 1.18}}], "main_hops": [{"hop": 1, "between_forms": ["D", "C"], "atoms_that_move_A": [["Al", 2.94], ["Sn", 2.3]], "Sn_at_the_top": {"height_A": 0.75, "neighbours_A": {"Rh": [2.66, 2.67, 2.8, 2.82], "Al": [2.86, 2.88, 2.9, 2.91, 2.97, 3.1, 3.12]}, "next_atom_beyond_those_A": 3.39, "Voronoi_volume_A3": 17.7}, "top_over_its_two_ends_eV": {"r²SCAN": [0.46, 1.26]}, "top_over_the_lowest_form_eV": {"r²SCAN": 1.6}}, {"hop": 2, "between_forms": ["C", "one that isn't listed"], "atoms_that_move_A": [["Rh", 3.22]], "Rh_at_the_top": {"height_A": 1.01, "neighbours_A": {"Al": [2.41, 2.41, 2.52, 2.65, 3.0], "Rh": [2.88, 3.0]}, "next_atom_beyond_those_A": 3.02, "Voronoi_volume_A3": 17.0}, "top_over_the_lowest_form_eV": {"r²SCAN": 1.74}}, {"hop": 3, "between_forms": ["D", "E"], "atoms_that_move_A": [["Rh", 3.03], ["Al", 2.47]], "Rh_at_the_top": {"height_A": 0.33, "neighbours_A": {"Al": [2.4, 2.49, 2.51, 2.61, 2.78], "Rh": [2.79], "Sn": [2.84]}, "next_atom_beyond_those_A": 3.17, "Voronoi_volume_A3": 17.7}, "top_over_its_two_ends_eV": {"r²SCAN": [0.62, 0.58]}, "top_over_the_lowest_form_eV": {"r²SCAN": 1.76}}], "lowest_route_along_[1-10]": {"hops_in_a_repeat": 6, "repeat_A": {"[1-10]": 2.11, "[11-2]": 3.65}, "highest_hop": 3, "migration_barrier_eV": {"r²SCAN": 1.76, "PBEsol": 1.7, "RPBE": 1.47}}, "lowest_route_along_[11-2]": {"hops_in_a_repeat": 6, "repeat_A": {"[1-10]": 2.11, "[11-2]": 3.65}, "highest_hop": 3, "migration_barrier_eV": {"r²SCAN": 1.76, "PBEsol": 1.7, "RPBE": 1.47}}}], "structures": {"of": "Sn in place of Rh, with one Rh vacancy, at the boundary, relaxed in r²SCAN", "cell_A": [[8.4246, 0.0, 0.0], [4.2123, 7.2959, 0.0], [0.0, 0.0, 24.8671]], "boundary_at_z_A": 12.43, "symbols": "Al Al Al Al Al Al Al Al Rh Rh Rh Rh Rh Rh Rh Rh Rh Rh Rh Rh Al Al Al Al Al Al Al Al Al Al Al Al Al Al Al Al Al Al Al Al Al Al Al Al Al Al Al Al Al Al Al Al Al Al Al Al Al Al Al Al Al Al Al Al Al Al Al Al Rh Rh Rh Rh Rh Rh Rh Rh Rh Rh Rh Rh Rh Rh Rh Rh Rh Rh Rh Rh Rh Rh Rh Rh Rh Rh Rh Rh Rh Rh Rh Rh Rh Rh Rh Rh Rh Rh Rh Rh Rh Rh Sn", "lowest_form_A": [[0.0, 0.0, 1.22], [0.0, 0.0, 23.64], [2.11, 3.65, 1.22], [2.11, 3.65, 23.64], [4.21, 0.0, 1.22], [4.21, 0.0, 23.64], [6.32, 3.65, 1.22], [6.32, 3.65, 23.64], [2.11, 1.22, 0.0], [4.21, 2.43, 1.93], [4.21, 2.43, 22.93], [4.21, 4.86, 0.0], [6.32, 6.08, 1.93], [6.32, 6.08, 22.93], [6.32, 1.22, 0.0], [8.43, 2.43, 1.93], [8.43, 2.43, 22.93], [8.43, 4.86, 0.0], [10.53, 6.08, 1.93], [10.53, 6.08, 22.93], [2.11, 1.22, 2.71], [4.21, 2.43, 4.48], [0.0, -0.0, 6.21], [2.11, 1.21, 8.03], [4.15, 2.39, 9.71], [-0.08, -0.05, 11.18], [-0.08, -0.05, 13.69], [4.15, 2.39, 15.15], [2.11, 1.21, 16.84], [0.0, -0.0, 18.66], [4.21, 2.43, 20.39], [2.11, 1.22, 22.15], [4.21, 4.86, 2.71], [6.32, 6.08, 4.48], [2.11, 3.64, 6.21], [4.21, 4.86, 7.93], [6.32, 6.14, 9.71], [2.11, 3.74, 11.18], [2.11, 3.74, 13.69], [6.32, 6.14, 15.16], [4.21, 4.86, 16.94], [2.11, 3.64, 18.66], [6.32, 6.08, 20.39], [4.21, 4.86, 22.16], [6.32, 1.22, 2.71], [8.43, 2.43, 4.48], [4.21, -0.0, 6.21], [6.32, 1.21, 7.93], [8.49, 2.39, 9.71], [4.29, -0.05, 11.18], [4.3, -0.05, 13.69], [8.49, 2.39, 15.15], [6.32, 1.21, 16.94], [4.21, -0.0, 18.66], [8.43, 2.43, 20.39], [6.32, 1.22, 22.16], [8.42, 4.86, 2.71], [10.53, 6.08, 4.46], [6.32, 3.64, 6.21], [8.42, 4.86, 7.93], [10.53, 6.07, 9.64], [6.32, 3.64, 11.18], [6.32, 3.64, 13.68], [10.53, 6.07, 15.23], [8.42, 4.86, 16.94], [6.32, 3.64, 18.66], [10.53, 6.08, 20.4], [8.42, 4.86, 22.16], [0.0, -0.0, 3.67], [2.11, 1.22, 5.36], [4.2, 2.42, 7.07], [-0.01, -0.01, 8.74], [4.34, 2.5, 12.43], [-0.01, -0.01, 16.13], [4.2, 2.42, 17.8], [2.11, 1.22, 19.51], [0.0, 0.0, 21.2], [2.11, 3.65, 3.67], [4.22, 4.86, 5.34], [6.32, 6.08, 7.07], [2.11, 3.65, 8.74], [4.22, 4.85, 10.46], [6.32, 5.93, 12.43], [4.22, 4.85, 14.4], [2.11, 3.65, 16.13], [6.32, 6.08, 17.8], [4.22, 4.86, 19.52], [2.11, 3.65, 21.2], [4.21, -0.0, 3.67], [6.32, 1.22, 5.34], [8.43, 2.42, 7.07], [4.22, -0.01, 8.74], [6.32, 1.22, 10.46], [8.3, 2.5, 12.43], [6.32, 1.22, 14.4], [4.22, -0.01, 16.13], [8.43, 2.42, 17.8], [6.32, 1.22, 19.52], [4.21, -0.0, 21.2], [6.32, 3.65, 3.67], [8.42, 4.86, 5.34], [10.53, 6.08, 7.02], [6.32, 3.64, 8.73], [8.41, 4.85, 10.46], [10.53, 6.08, 12.43], [8.41, 4.85, 14.41], [6.32, 3.64, 16.13], [10.53, 6.08, 17.85], [8.42, 4.86, 19.52], [6.32, 3.65, 21.2], [2.11, 1.21, 12.44]], "top_of_the_easiest_route_A": [[0.0, 0.0, 1.22], [0.0, 0.0, 23.64], [2.11, 3.65, 1.22], [2.11, 3.65, 23.64], [4.21, 0.0, 1.22], [4.21, 0.0, 23.64], [6.32, 3.65, 1.22], [6.32, 3.65, 23.64], [2.11, 1.22, 0.0], [4.21, 2.43, 1.93], [4.21, 2.43, 22.93], [4.21, 4.86, 0.0], [6.32, 6.08, 1.93], [6.32, 6.08, 22.93], [6.32, 1.22, 0.0], [8.43, 2.43, 1.93], [8.43, 2.43, 22.93], [8.43, 4.86, 0.0], [10.53, 6.08, 1.93], [10.53, 6.08, 22.93], [2.1, 1.21, 2.71], [4.19, 2.42, 4.46], [-0.02, -0.02, 6.2], [2.07, 1.18, 8.0], [4.26, 2.38, 9.54], [0.39, 0.29, 11.17], [0.09, 0.05, 13.64], [4.29, 2.46, 15.24], [2.14, 1.24, 16.95], [0.03, 0.02, 18.67], [4.23, 2.44, 20.41], [2.11, 1.22, 22.17], [4.21, 4.86, 2.7], [6.3, 6.07, 4.47], [2.08, 3.62, 6.16], [4.16, 4.83, 7.98], [6.2, 6.04, 9.66], [0.8, 5.37, 12.33], [2.26, 3.68, 13.72], [6.37, 6.13, 15.21], [4.26, 4.89, 16.97], [2.14, 3.67, 18.68], [6.34, 6.09, 20.41], [4.22, 4.87, 22.17], [6.31, 1.21, 2.7], [8.41, 2.41, 4.45], [4.19, -0.02, 6.2], [6.29, 1.16, 7.93], [8.34, 2.41, 9.59], [3.84, 0.26, 11.12], [4.21, 0.15, 13.7], [8.47, 2.46, 15.2], [6.36, 1.24, 16.95], [4.24, 0.02, 18.68], [8.44, 2.44, 20.41], [6.32, 1.22, 22.17], [8.42, 4.86, 2.69], [10.52, 6.07, 4.46], [6.28, 3.62, 6.18], [8.39, 4.84, 7.83], [10.53, 6.0, 9.73], [6.2, 3.63, 11.17], [6.4, 3.67, 13.68], [10.61, 6.11, 15.11], [8.47, 4.88, 17.02], [6.34, 3.66, 18.69], [10.55, 6.09, 20.4], [8.43, 4.87, 22.18], [-0.01, -0.01, 3.66], [2.08, 1.19, 5.33], [4.17, 2.39, 7.01], [-0.03, -0.03, 8.75], [4.38, 2.41, 12.56], [2.13, 1.27, 14.41], [0.04, 0.03, 16.13], [4.24, 2.45, 17.84], [2.13, 1.23, 19.54], [0.01, 0.01, 21.2], [2.09, 3.64, 3.66], [4.2, 4.84, 5.33], [6.27, 6.06, 7.06], [2.04, 3.64, 8.63], [3.16, 5.76, 12.11], [6.52, 6.09, 12.47], [4.35, 4.86, 14.47], [2.15, 3.68, 16.16], [6.35, 6.11, 17.84], [4.24, 4.88, 19.54], [2.12, 3.66, 21.21], [4.2, -0.01, 3.66], [6.29, 1.2, 5.32], [8.38, 2.4, 7.0], [4.2, -0.04, 8.73], [6.34, 1.12, 10.54], [8.44, 2.57, 12.48], [6.38, 1.24, 14.42], [4.26, 0.03, 16.15], [8.46, 2.45, 17.84], [6.34, 1.23, 19.53], [4.22, 0.01, 21.2], [6.31, 3.64, 3.66], [8.39, 4.86, 5.31], [10.52, 6.06, 7.02], [6.24, 3.58, 8.68], [8.24, 4.81, 10.3], [8.45, 4.89, 14.53], [6.37, 3.67, 16.2], [10.57, 6.1, 17.82], [8.45, 4.88, 19.55], [6.33, 3.66, 21.21], [2.27, 3.24, 11.15]]}, "notes_on_the_results": {"doubts": ["For Sn in place of Rh, with one Rh vacancy, at the boundary: its route along [1-10] passes a form with an atom on another element's site, and such routes weren't sought systematically.", "For Sn in place of Rh, with one Rh vacancy, at the boundary: its route along [11-2] passes a form with an atom on another element's site, and such routes weren't sought systematically."]}, "run_times": ["search for forms and paths on the learned potential PET-MAD (111 atoms): 1,722 s on 16 vCPUs (AMD EPYC).", "force constants on the learned potential PET-MAD, from which DFT's optimiser starts, 4 runs (111 atoms): 36 to 76 s each on 8 vCPUs (AMD EPYC, Intel Xeon).", "r²SCAN relaxations of forms, paths and saddles in the DFT code, 5 runs (111 atoms): 13 to 53 s each on one H100.", "search for forms and paths on the learned potential PET-MAD, 8 runs (111 to 127 atoms): 3 to 542 s each on 8 vCPUs (AMD EPYC, Intel Xeon).", "r²SCAN single point, with a search for lower electronic states, in the DFT code, 9 runs (111 to 112 atoms): 687 to 886 s each on 8 vCPUs (AMD EPYC 9755, Intel Xeon).", "PBEsol stresses of the perfect crystal, for its lattice, in the DFT code (2 atoms): 10 s on 16 vCPUs (AMD EPYC).", "PBEsol single point, with a search for lower electronic states, in the DFT code, 4 runs (111 to 112 atoms): 338 to 386 s each on 8 vCPUs (AMD EPYC 9755, Intel Xeon).", "RPBE stresses of the perfect crystal, for its lattice, in the DFT code (2 atoms): 8 s on 16 vCPUs (AMD EPYC).", "RPBE single point, with a search for lower electronic states, in the DFT code, 4 runs (111 to 112 atoms): 334 to 430 s each on 8 vCPUs (AMD EPYC, AMD EPYC 9755).", "r²SCAN relaxations of forms, paths and saddles in the DFT code, 6 runs (127 atoms): 223 to 817 s each on 8 vCPUs (AMD EPYC 9755).", "r²SCAN single point, with a search for lower electronic states, in the DFT code, 4 runs (127 atoms): 30 to 37 s each on one H100.", "PBEsol single point, with a search for lower electronic states, in the DFT code, 3 runs (127 atoms): 17 to 19 s each on one H100.", "RPBE single point, with a search for lower electronic states, in the DFT code, 3 runs (127 atoms): 19 to 22 s each on one H100.", "r²SCAN single point, with a search for lower electronic states, in the DFT code (128 atoms): 207 s on 16 vCPUs (AMD EPYC).", "PBEsol single point, with a search for lower electronic states, in the DFT code (128 atoms): 87 s on 16 vCPUs (AMD EPYC).", "RPBE single point, with a search for lower electronic states, in the DFT code (128 atoms): 80 s on 16 vCPUs (AMD EPYC)."]}